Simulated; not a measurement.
{"formula": "ScUS3", "space_group": "Cmcm", "property": "magnetic ordering temperature, exchange couplings and magnons", "method": {"name": "r²SCAN fit to collinear orders' energies, with a classical Monte Carlo", "program": "The DFT code and UppASD 6.0.2", "known_error": "Our tests had too few crystals with such spins to give its error."}, "notes": ["The couplings are from the energies of collinear orders, with the relaxed crystal held. 12 runs were made, in cells of up to 20 atoms. The k-meshes have 48 to 96 points.", "The Curie–Weiss temperature is much rougher than an ordering temperature, and can have the wrong sign where couplings compete.", "With the same couplings, quantum spins S would have mean-field and Curie–Weiss temperatures (S + 1)/S times as large as these classical ones.", "The remaining notes are on the crystal's structure and ground state.", "A partly filled 5f shell has several states in r²SCAN, and a calculation can end in one that is up to 0.1 eV per atom above the lowest, with another gap and another ranking of the magnetic orders.", "The ground state's moments on uranium are the spins alone, without the orbital moments that spin–orbit coupling brings. The real moments on uranium, and their order, may be quite different, or they may vanish.", "r²SCAN puts the filled 5f levels of uranium too high and the empty ones too low, so the real gap may be much wider than r²SCAN's.", "The ground state's two gaps alone don't show whether spin–orbit coupling has inverted the bands.", "r²SCAN can choose the wrong magnetic order, or give one to a crystal that really has none."], "caution": "Some of these results are doubtful; see the notes after them.", "structure": {"cell": {"a": 3.76, "b": 12.221, "c": 9.224}, "sites": [["Sc", "4a", 0, 0, 0], ["U", "4c", 0, 0.2526, 0.25], ["S", "4c", 0, 0.9192, 0.25], ["S", "8f", 0, 0.3596, 0.5605]], "relaxed_in": "r²SCAN", "starting_structure": "a calculated one from the Materials Project"}, "values": {"neel_temperature_K": null}, "ground_state": {"method": "r²SCAN", "program": "dft", "energy_above_hull_meV_per_atom": 0, "magnetic_order": "antiferromagnetic"}, "notes_on_the_results": {"notes": ["The fit is too poor for any of the figures below to be given as a value. Such a misfit comes from couplings of more than two spins, from orbitals that are filled differently in different orders, or from longer couplings than could be fitted.", "They are fitted to E = −Σ J e·e over pairs of unit vectors, so a positive J favours parallel spins. There are 4 couplings, out to 7.6 Å, which take in those of longer bonds. Of the couplings, 1 is too small to tell from none, and taken as none. The fit has no separate term for 2 bonds within that reach. The fit misses the energies by 27 meV per spin, where those energies span 130 meV per spin. The spins are U 2.9 μB, by the orders' net moments. Spin–orbit coupling is left out, and the functional describes the f moments of U badly, so what follows may be far from the truth.", "The chief couplings in meV, each with the first atom's number of such neighbours and how their spins lie: U–U +33.7 (2 at 3.76 Å, parallel), +16.6 (4 at 4.98 Å, parallel), −21.4 (2 at 7.60 Å, opposed).", "All of one atom's couplings add up to: U +177 meV. In such a sum each counts as positive where it favours this order. In the model, parallel spins lie 43 meV per spin above this order, with the structure held.", "In the model this order is stable against every small turn, so no spiral, canting or other order lies lower.", "In a classical Monte Carlo (UppASD) it orders at 503 K, against 684 K in mean field. The Curie–Weiss temperature is +352 K.", "Magnons, by UppASD's linear spin-wave theory without anisotropy: their band is 173 meV wide, and long waves travel at 33 km/s in the fastest direction and 22 in the slowest."]}, "run_times": {"this_property": ["r²SCAN single point, 6 runs (spin-polarised): from 64 s (10 atoms, 96 k-points) to 3.1 min (20 atoms, 48 k-points) on 4 vCPUs (AMD EPYC), summing to 11 min.", "r²SCAN single point, 6 runs (20 atoms, 48 k-points, spin-polarised): 29 s to 4.8 min each on 16 vCPUs (AMD EPYC), summing to 12 min.", "UppASD, classical Heisenberg Monte Carlo temperature scan with the model's ground state and spin waves (4 spins and 16 couplings per cell, supercells of some thousands of spins): 13 s on 16 vCPUs (Intel Xeon).", "Together these used 4.0 vCPU-hours."]}}